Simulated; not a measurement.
{"material": "amorphous Nb₀.₇Si₀.₃O₂.₃₅ on InAlAs₂", "family": "amorphous insulators on silicon, germanium and other cubic channels", "design": {"channel": "InAlAs2", "host": "Nb", "guest": "Si", "share": 0.3, "nitrogen": 0}, "what": "one cell of amorphous Nb₀.₇Si₀.₃O₂.₃₅", "formula": "Nb22O73Si9", "method": "Quenched from the melt with the learned potential PET-MAD, which also gave the vibrations, and relaxed with its cell in r²SCAN (our DFT code). The gap with vibrations is from one snapshot, so its difference from the gap at rest is noisy. A gap is at Γ. It passes over one filled level for every 20 anions, and up to as many empty ones that are spread over fewer than ten atoms. The number of empty levels that are passed over is 0 in r²SCAN, 0 in HSE06, and in dielectric-dependent PBE0 0 at rest and 1 in the snapshot. So those four gaps may not all end on the same level. With no empty level passed over in each, and the same filled ones, the gaps would be 3.57, 4.62, 5.65 and 5.30 eV. Our DFT code is version 0.2.0, and VASP is version 6.6.1, in our patched build r10. PET-MAD gives forces in two ways, as the gradient of its energy and by a quicker direct prediction, which needn't agree with it. This cell was quenched with the gradient, and the glasses in the method's own check against measurements with the direct forces. The optical permittivity is from r²SCAN in VASP.", "check_against_measurements": {"summary": "This method failed its check, against internal photoemission from one group on 12 channels and photoemission from seven groups on silicon. Between channels, a change in the insulator's conduction edge over the channel's valence edge was 0.68 eV off (root mean square), where 0.5 was allowed and predicting no change gives 0.70. A change of insulator was 0.69 eV off for electrons, against 0.64, and 0.87 for holes, against 0.92. Without silica, both were about twice as far off as predicting no change. Against internal photoemission, the conduction edges of insulators other than silica lay 0.5 eV too low on silicon, on average, and 0.5 eV too high on germanium. Barriers for holes were 0.7 eV too high on average, and Al₂O₃'s and HfO₂'s on silicon 0.9 to 2.3 eV too high. Nine of the alloy channels weren't compared, SiGe among them. The channel's gap, which the barrier for electrons subtracts, is unchecked, as are the density, the permittivity and the bonds.", "properties": {}}, "caveats": ["By our own rule, a cell is partly crystallised if its cations' strongest Bragg peak is over half a perfect crystal's. Glassy ones have 0.15 to 0.4 of it, and some lie between.", "The hybrid's gaps of these glasses can miss those of real films by about 2 eV either way. Silica's is 9.9 eV against a measured 8.9 (Afanas'ev and Stesmans, 2000)."], "quench_ps": 14.1, "partly_crystallised": false, "density_g_cm3": 3.461, "optical_permittivity_zz": 3.592, "gap_ev": {"r2scan": 3.567, "hse06": 4.619, "dielectric_dependent_pbe0": 5.65, "dielectric_dependent_pbe0_with_vibrations": 5.457}, "cations": {"Nb": {"anions_around": 5.364, "median_bond_angstrom": 1.941}, "Si": {"anions_around": 4.0, "median_bond_angstrom": 1.626}}, "largest_force_left_ev_angstrom": 0.064, "structure_from_learned_potential": {"lattice_angstrom": [[11.911, 0.0, 0.0], [0.0, 11.911, 0.0], [0.0, 0.0, 11.911]], "sites_fractional": [["Nb", 0.4822, 0.0254, 0.8612], ["O", 0.7936, 0.3293, 0.2933], ["O", 0.486, 0.7682, 0.2557], ["Nb", 0.1389, 0.3949, 0.68], ["O", 0.8898, 0.8525, 0.3277], ["O", 0.0002, 0.2639, 0.3775], ["O", 0.5932, 0.2845, 0.4041], ["O", 0.6715, 0.116, 0.2981], ["O", 0.174, 0.2821, 0.2651], ["O", 0.0296, 0.1242, 0.5442], ["O", 0.3941, 0.3566, 0.4049], ["O", 0.1367, 0.0748, 0.3572], ["O", 0.4059, 0.0267, 0.4008], ["O", 0.7582, 0.7705, 0.9566], ["Si", 0.1116, 0.0334, 0.4857], ["Nb", 0.6406, 0.0437, 0.1291], ["O", 0.3135, 0.3279, 0.8765], ["O", 0.8763, 0.5078, 0.4936], ["Nb", 0.3919, 0.2521, 0.7534], ["Si", 0.9177, 0.866, 0.4616], ["O", 0.9197, 0.3035, 0.591], ["Nb", 0.8125, 0.4256, 0.6136], ["Nb", 0.3372, 0.3348, 0.255], ["O", 0.2408, 0.467, 0.3045], ["O", 0.8203, 0.1551, 0.4644], ["O", 0.5053, 0.0069, 0.1995], ["O", 0.2999, 0.9643, 0.2095], ["Si", 0.6357, 0.7139, 0.9525], ["O", 0.6576, 0.1951, 0.1082], ["O", 0.0686, 0.5773, 0.4004], ["O", 0.7347, 0.5739, 0.6528], ["O", 0.4946, 0.5814, 0.1564], ["Nb", 0.0642, 0.1526, 0.2389], ["Nb", 0.474, 0.8059, 0.736], ["O", 0.3754, 0.0832, 0.7286], ["O", 0.922, 0.6199, 0.8748], ["O", 0.5441, 0.7653, 0.0417], ["O", 0.1232, 0.4023, 0.5168], ["Si", 0.9398, 0.2126, 0.492], ["Nb", 0.0026, 0.6085, 0.5366], ["O", 0.0431, 0.9163, 0.4806], ["Nb", 0.706, 0.0394, 0.4493], ["Nb", 0.5772, 0.4732, 0.0792], ["Si", 0.458, 0.7132, 0.1342], ["O", 0.2308, 0.029, 0.5491], ["O", 0.3526, 0.0525, 0.981], ["Nb", 0.2127, 0.6905, 0.981], ["O", 0.6706, 0.6432, 0.4145], ["O", 0.1929, 0.8618, 0.9989], ["Si", 0.231, 0.6517, 0.7033], ["Nb", 0.6515, 0.2768, 0.2586], ["Nb", 0.9213, 0.7602, 0.9686], ["Nb", 0.6189, 0.6128, 0.5598], ["O", 0.2305, 0.2737, 0.6846], ["O", 0.9046, 0.4276, 0.0083], ["O", 0.5897, 0.059, 0.5389], ["O", 0.0725, 0.6704, 0.0286], ["O", 0.9201, 0.7412, 0.5177], ["O", 0.6761, 0.3712, 0.5714], ["O", 0.5707, 0.7478, 0.605], ["O", 0.6585, 0.9053, 0.3661], ["O", 0.9597, 0.0322, 0.2299], ["O", 0.9534, 0.2416, 0.1469], ["O", 0.2779, 0.5387, 0.9643], ["O", 0.3933, 0.879, 0.8489], ["O", 0.3697, 0.177, 0.2445], ["O", 0.5694, 0.9486, 0.7612], ["Si", 0.3386, 0.417, 0.9747], ["O", 0.3138, 0.371, 0.1007], ["O", 0.5142, 0.3613, 0.2058], ["O", 0.4779, 0.4242, 0.9702], ["O", 0.3569, 0.7004, 0.6925], ["O", 0.7129, 0.4046, 0.1263], ["O", 0.9907, 0.4554, 0.2383], ["O", 0.5904, 0.0091, 0.984], ["O", 0.4752, 0.3663, 0.6919], ["O", 0.9446, 0.8373, 0.1119], ["O", 0.1872, 0.6964, 0.8249], ["O", 0.1379, 0.6739, 0.607], ["O", 0.5021, 0.1875, 0.8502], ["O", 0.989, 0.5103, 0.6743], ["O", 0.4258, 0.2112, 0.573], ["Nb", 0.1042, 0.4197, 0.3575], ["Nb", 0.5043, 0.3472, 0.523], ["O", 0.9687, 0.8568, 0.8755], ["O", 0.3303, 0.7196, 0.0949], ["O", 0.8178, 0.9388, 0.5162], ["O", 0.4201, 0.902, 0.6066], ["Nb", 0.6377, 0.761, 0.3104], ["O", 0.7695, 0.9576, 0.158], ["Nb", 0.9338, 0.4677, 0.857], ["Nb", 0.3899, 0.0423, 0.5617], ["O", 0.0652, 0.3813, 0.8247], ["Nb", 0.2433, 0.9903, 0.0643], ["O", 0.7226, 0.7255, 0.1985], ["O", 0.1399, 0.1052, 0.1063], ["O", 0.501, 0.511, 0.5323], ["O", 0.2379, 0.5123, 0.7073], ["Nb", 0.8841, 0.3763, 0.1613], ["O", 0.6493, 0.5808, 0.988], ["O", 0.8152, 0.406, 0.7797], ["Si", 0.8918, 0.9155, 0.2064], ["Si", 0.3946, 0.0447, 0.2692], ["O", 0.5745, 0.7211, 0.8312]]}, "structure_after_r2scan": {"lattice_angstrom": [[11.601, -0.156, -0.034], [-0.156, 12.005, -0.167], [-0.034, -0.167, 11.94]], "sites_fractional": [["Nb", 0.4808, 0.0297, 0.8586], ["O", 0.794, 0.3387, 0.2935], ["O", 0.4866, 0.7664, 0.2633], ["Nb", 0.1259, 0.3842, 0.6727], ["O", 0.8828, 0.8431, 0.3226], ["O", 0.9999, 0.2661, 0.3803], ["O", 0.5897, 0.278, 0.4043], ["O", 0.6794, 0.1175, 0.2988], ["O", 0.1727, 0.2838, 0.2631], ["O", 0.0331, 0.1207, 0.5389], ["O", 0.3912, 0.3527, 0.4097], ["O", 0.1457, 0.0812, 0.3528], ["O", 0.404, 0.0237, 0.3977], ["O", 0.7557, 0.7808, 0.9632], ["Si", 0.1176, 0.0341, 0.477], ["Nb", 0.6406, 0.0436, 0.13], ["O", 0.3048, 0.3202, 0.8752], ["O", 0.8816, 0.4987, 0.4869], ["Nb", 0.3883, 0.2496, 0.7517], ["Si", 0.9191, 0.866, 0.4547], ["O", 0.9508, 0.3102, 0.6021], ["Nb", 0.8199, 0.4269, 0.6128], ["Nb", 0.3423, 0.334, 0.2525], ["O", 0.2518, 0.4682, 0.3007], ["O", 0.8177, 0.1705, 0.4823], ["O", 0.504, 0.0043, 0.2002], ["O", 0.292, 0.9652, 0.2036], ["Si", 0.6312, 0.7189, 0.9569], ["O", 0.6578, 0.196, 0.1127], ["O", 0.0743, 0.5811, 0.4034], ["O", 0.7467, 0.5737, 0.6484], ["O", 0.4931, 0.5804, 0.1582], ["Nb", 0.0601, 0.1542, 0.2402], ["Nb", 0.475, 0.8077, 0.7345], ["O", 0.3733, 0.0807, 0.7264], ["O", 0.9093, 0.6236, 0.8781], ["O", 0.5354, 0.7653, 0.0459], ["O", 0.1347, 0.4061, 0.5088], ["Si", 0.9488, 0.2168, 0.4979], ["Nb", 0.0018, 0.6144, 0.5356], ["O", 0.0504, 0.9145, 0.4641], ["Nb", 0.7093, 0.047, 0.4479], ["Nb", 0.5793, 0.4776, 0.077], ["Si", 0.4545, 0.7101, 0.1416], ["O", 0.2355, 0.0268, 0.5463], ["O", 0.3465, 0.0536, 0.9799], ["Nb", 0.2084, 0.6802, 0.987], ["O", 0.6748, 0.6457, 0.4128], ["O", 0.1973, 0.8509, 0.9958], ["Si", 0.2303, 0.6421, 0.7063], ["Nb", 0.6512, 0.2782, 0.2604], ["Nb", 0.9217, 0.7653, 0.9711], ["Nb", 0.6261, 0.6141, 0.5583], ["O", 0.2227, 0.2697, 0.679], ["O", 0.9097, 0.4281, 0.0066], ["O", 0.588, 0.0583, 0.5384], ["O", 0.0633, 0.6653, 0.0337], ["O", 0.9171, 0.7449, 0.5147], ["O", 0.6793, 0.368, 0.5714], ["O", 0.5814, 0.7475, 0.6093], ["O", 0.6622, 0.9112, 0.3637], ["O", 0.9449, 0.0377, 0.2527], ["O", 0.9489, 0.2415, 0.1478], ["O", 0.2711, 0.5288, 0.9698], ["O", 0.3895, 0.8836, 0.8425], ["O", 0.3726, 0.1762, 0.2449], ["O", 0.5735, 0.9535, 0.7617], ["Si", 0.3327, 0.4095, 0.9752], ["O", 0.3102, 0.3603, 0.0986], ["O", 0.5141, 0.3657, 0.2093], ["O", 0.4757, 0.421, 0.9708], ["O", 0.3593, 0.6942, 0.6943], ["O", 0.715, 0.4095, 0.1229], ["O", 0.9956, 0.4578, 0.2366], ["O", 0.5877, 0.0117, 0.9845], ["O", 0.4712, 0.3673, 0.6948], ["O", 0.9558, 0.8533, 0.1116], ["O", 0.1871, 0.6825, 0.83], ["O", 0.1381, 0.6761, 0.6111], ["O", 0.5018, 0.1909, 0.8502], ["O", 0.9818, 0.519, 0.6733], ["O", 0.4267, 0.2076, 0.5759], ["Nb", 0.1102, 0.4232, 0.3556], ["Nb", 0.5026, 0.345, 0.5256], ["O", 0.9743, 0.8536, 0.8749], ["O", 0.3217, 0.7113, 0.107], ["O", 0.8267, 0.9496, 0.5084], ["O", 0.4227, 0.8966, 0.6032], ["Nb", 0.6442, 0.7633, 0.3117], ["O", 0.765, 0.951, 0.1555], ["Nb", 0.9306, 0.4736, 0.8572], ["Nb", 0.399, 0.0371, 0.5593], ["O", 0.0615, 0.3876, 0.8212], ["Nb", 0.2347, 0.9864, 0.0588], ["O", 0.7191, 0.7231, 0.1937], ["O", 0.1235, 0.094, 0.1074], ["O", 0.5058, 0.5091, 0.5362], ["O", 0.2304, 0.5054, 0.7009], ["Nb", 0.8861, 0.3786, 0.1562], ["O", 0.6465, 0.5866, 0.9868], ["O", 0.8119, 0.4046, 0.7784], ["Si", 0.8893, 0.9173, 0.2094], ["Si", 0.3903, 0.0446, 0.2678], ["O", 0.5712, 0.7265, 0.8347]]}, "run_times": ["r²SCAN and HSE06 on the channel's crystal in our DFT code (8 atoms): 322 s on 16 vCPUs (Intel Xeon).", "melt and quench of the insulator on the channel with PET-MAD, 10 runs (244 atoms): 637 to 1,493 s each on 16 vCPUs (AMD EPYC, Intel Xeon).", "r²SCAN relaxation of the stack in our DFT code, 10 runs (244 atoms): 249 to 1,093 s each on 16 vCPUs (AMD EPYC, Intel Xeon).", "melt, quench and vibrations of the glass with PET-MAD, on its energy's gradient, 6 runs (104 atoms): 2,928 to 3,468 s each on 4 vCPUs (AMD EPYC, Intel Xeon).", "r²SCAN relaxation of the glass in our DFT code, 6 runs (104 atoms): 152 to 930 s each on 16 vCPUs (AMD EPYC, Intel Xeon).", "levels of the glass in our DFT code, once with HSE06 and twice with dielectric-dependent PBE0, 6 runs (104 atoms): 268 to 694 s each on 16 vCPUs (AMD EPYC, Intel Xeon)."]}